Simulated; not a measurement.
{"material": "amorphous SiO₂/largely crystalline HfO₂ with an oxide layer of 75% Na and 25% Mo", "family": "dipole layers between amorphous silica and largely crystalline hafnia", "design": {"dopant": "Na", "codopant": "Mo", "share": 25}, "added_cations_1e14_per_cm2": {"Mo": 1.81, "Na": 5.44}, "method": "Learned potentials made this structure. NEP89 quenched the two films, and PET-MAD relaxed them, and then, with every mass set to 25 u, melted the middle of the stack at 5000 K, held it at 3200 K for 4.5 ps, cooled it to 1400 K in 9 ps and then to 100 K, and relaxed it. r²SCAN at 500 eV (PAW, Γ point, dipole correction) then relaxed it for up to 12 steps, towards 0.12 eV/Å. Atoms tagged 0 stayed where the potentials put them, and those tagged 2 moved as one body. The undoped stacks' and crystalline oxides' values were calculated beforehand in the DFT code, with the same PAW files. A threshold shift is the vacuum step of a blank, which is the same stack with a layer of HfO₂, less this stack's.", "check_against_measurements": "This method missed its check: for six elements, differences between mean shifts were 0.32 V off, where 0.25 was allowed and predicting no change gives 0.44. That supports a large change's direction, and not its size. The other quantities are unchecked. No measured shift was compared for Mo. No measured shift was compared for Na.", "limits": "There is no silicon channel, gate metal or fixed charge, and the layer was put at the interface by hand. The potentials have no explicit long-range electrostatics. PET-MAD's energies favour large dipoles more than r²SCAN's do, so it probably exaggerates differences between layers. The slab's free faces can set its gap. The melt's height is fixed by an assumed volume for each oxide, which the added thickness mostly repeats.", "note": "This is one small glass. Its step scatters from glass to glass by 0.6 to 1.2 V, depending on the layer, so only the mean of many is a prediction. A state's shares are as the DFT code divides it among the atoms, and another division would give other shares.", "zero_of_the_shifts": "The blank only adds HfO₂ to HfO₂, which should shift nothing, yet its vacuum step lies 0.26 ± 0.05 V from that of the stack with no layer, for an unknown cause. So the zero of these shifts is unsure by about that much, and those from the blank were mostly more negative than the measured ones.", "threshold_shift_of_all_cells_V": {"mean": -1.388, "standard_error": 0.07, "cells": 127, "mean_from_the_stack_with_no_layer": -1.122}, "r2SCAN": {"vacuum_step_hafnia_less_silica_eV": -1.055, "slab_gap_eV": 2.367, "highest_filled_state_shares": {"O": 0.94, "Si": 0.05, "Hf": 0.0, "Na": 0.01, "Mo": 0.0}, "lowest_empty_state_shares": {"O": 0.4, "Si": 0.0, "Hf": 0.05, "Na": 0.01, "Mo": 0.55}, "threshold_shift_V": -0.553, "largest_force_left_eV_per_angstrom": 0.116, "dopants": {"Mo": {"effective_coordination_number": 3.87, "oxygen_bond_angstrom": 1.776, "share_of_its_oxygens_on_Si": 0.12, "share_of_its_oxygens_on_Hf": 0.5}, "Na": {"effective_coordination_number": 3.47, "oxygen_bond_angstrom": 2.312, "share_of_its_oxygens_on_Si": 0.47, "share_of_its_oxygens_on_Hf": 0.47}}, "Si_O_Si_bridges": 43, "oxygens_on_one_Si": 9, "O_O_bonds": 0}, "structure_from_the_learned_potentials": {"cell_angstrom": [10.5, 10.5, 29.0], "elements": "O O O Si O Si O Si O O O Si Si O Si O Si O O Si O O O Si Si O O O Si Si O Si O Si O Si O Si O Si O O Si O Si O O O O Si O O O O O O O O O O Si O Si O Si O O O O O Si O Hf Hf O Hf O O O O O O Hf O Hf Hf O Hf O Hf O O O O O Hf Hf Hf O O Hf O Hf O O O O Hf Hf O O O Hf O O O Hf O O Hf O O O Hf O O O O O O Hf O Hf O O O Hf O O Hf O O Hf O O O O O Na Na Na Na O O O Mo O Na Na Mo O", "tags": "11101001101000111110100100000011100101010110010010110101001111001000111022211212212212111122111211121212112121212212112221222121211121221212122111111111111111111", "positions_angstrom": [[2.352, 5.858, 9.993], [5.227, 2.125, 12.004], [4.542, 0.43, 9.969], [3.048, 6.274, 8.602], [6.146, 6.124, 10.069], [3.704, 4.766, 6.137], [3.866, 1.414, 7.647], [4.838, 0.639, 11.541], [3.547, 0.06, 12.307], [5.513, 8.206, 5.522], [6.304, 4.642, 12.408], [8.765, 9.824, 6.455], [5.03, 0.634, 8.464], [2.208, 0.648, 5.698], [2.233, 9.616, 11.997], [5.768, 3.101, 14.44], [5.678, 7.349, 9.111], [6.186, 10.244, 11.898], [8.336, 1.603, 10.035], [8.962, 6.721, 6.646], [2.551, 5.422, 12.542], [8.94, 5.704, 7.925], [10.147, 10.12, 5.61], [3.363, 6.83, 12.986], [7.987, 1.631, 8.441], [7.657, 6.452, 5.675], [0.04, 3.918, 9.083], [5.44, 9.821, 7.572], [5.764, 9.775, 5.965], [8.961, 4.293, 8.722], [1.87, 9.766, 10.432], [6.861, 8.945, 11.307], [0.767, 1.37, 9.4], [3.611, 1.467, 6.047], [2.461, 5.691, 5.534], [5.441, 5.486, 11.364], [8.666, 0.412, 7.644], [6.212, 3.062, 12.94], [1.766, 6.825, 7.78], [0.69, 10.194, 9.317], [6.324, 6.992, 7.719], [8.227, 4.193, 10.197], [2.744, 4.726, 11.078], [6.371, 1.542, 8.514], [6.106, 6.777, 6.114], [7.883, 8.05, 12.008], [8.414, 3.063, 7.792], [5.112, 5.533, 5.711], [9.436, 6.455, 17.48], [1.471, 6.856, 6.171], [6.292, 8.664, 9.844], [0.598, 4.215, 16.059], [4.819, 0.511, 5.37], [8.078, 5.367, 15.278], [8.879, 8.308, 7.051], [4.315, 4.464, 10.831], [3.632, 4.993, 7.757], [3.628, 3.132, 5.724], [2.56, 8.058, 12.31], [10.13, 2.798, 11.431], [8.072, 6.216, 16.584], [4.8, 6.758, 12.15], [1.202, 9.896, 6.117], [1.726, 8.403, 5.637], [8.548, 2.811, 11.094], [1.096, 9.805, 7.721], [4.09, 7.516, 8.8], [7.354, 10.024, 5.638], [7.759, 2.634, 12.492], [2.014, 3.333, 10.78], [0.635, 2.789, 10.127], [10.402, 6.494, 5.904], [4.191, 9.406, 23.196], [9.448, 9.401, 23.208], [5.338, 0.653, 23.63], [3.099, 9.332, 19.556], [1.858, 4.108, 19.866], [0.412, 2.401, 21.811], [1.791, 0.677, 19.964], [5.663, 5.905, 21.811], [5.334, 4.156, 23.625], [4.309, 7.719, 19.55], [4.187, 5.902, 23.195], [8.194, 2.401, 21.625], [5.88, 0.824, 18.17], [1.529, 0.653, 22.093], [4.299, 0.478, 19.362], [0.502, 7.773, 18.157], [1.888, 2.289, 17.93], [8.542, 5.946, 19.565], [0.414, 9.403, 21.813], [8.189, 5.905, 21.624], [9.616, 4.283, 19.392], [9.835, 2.29, 17.896], [9.383, 9.582, 14.585], [1.524, 7.652, 22.09], [5.751, 4.095, 18.508], [3.152, 2.398, 19.481], [9.631, 7.659, 19.731], [2.898, 0.658, 23.569], [0.497, 0.63, 18.246], [0.091, 7.647, 23.623], [3.118, 5.886, 19.45], [5.333, 7.653, 23.627], [4.336, 4.132, 19.903], [7.061, 0.745, 19.95], [8.152, 0.653, 23.587], [5.877, 7.488, 18.134], [4.188, 2.402, 23.198], [4.653, 5.741, 17.957], [2.937, 5.9, 21.606], [2.852, 9.792, 14.956], [1.525, 4.151, 22.091], [2.942, 9.414, 21.608], [0.653, 0.507, 16.039], [5.669, 9.406, 21.816], [8.52, 2.428, 19.481], [7.09, 7.502, 16.425], [2.894, 4.154, 23.564], [9.446, 2.399, 23.208], [0.409, 5.9, 21.808], [7.203, 5.595, 17.942], [8.148, 7.654, 23.581], [6.779, 4.154, 22.107], [0.091, 4.15, 23.626], [5.524, 8.892, 14.239], [2.941, 2.401, 21.607], [1.06, 9.984, 13.081], [2.895, 7.655, 23.559], [9.566, 0.642, 19.769], [8.373, 9.44, 19.477], [9.728, 9.449, 17.933], [9.443, 5.899, 23.207], [7.063, 7.535, 19.876], [8.148, 4.152, 23.581], [8.198, 9.411, 21.625], [0.644, 3.943, 17.903], [0.095, 0.65, 23.628], [1.655, 5.974, 18.006], [6.783, 0.654, 22.11], [1.776, 7.642, 19.948], [5.668, 2.403, 21.817], [6.778, 7.654, 22.108], [3.613, 6.877, 14.542], [5.143, 0.334, 16.262], [4.577, 2.55, 17.91], [0.785, 8.133, 15.868], [6.734, 9.46, 18.194], [7.705, 8.167, 14.287], [1.831, 6.0, 15.587], [4.043, 2.258, 15.59], [5.781, 5.502, 14.659], [7.095, 2.474, 18.016], [9.866, 9.5, 9.763], [4.372, 8.332, 17.008], [4.434, 9.318, 15.5], [1.811, 9.407, 18.047], [9.346, 3.6, 14.843], [9.639, 7.561, 10.559], [0.556, 9.65, 14.92], [7.108, 4.16, 20.032]]}, "structure_after_r2SCAN": {"cell_angstrom": [10.5, 10.5, 29.0], "elements": "O O O Si O Si O Si O O O Si Si O Si O Si O O Si O O O Si Si O O O Si Si O Si O Si O Si O Si O Si O O Si O Si O O O O Si O O O O O O O O O O Si O Si O Si O O O O O Si O Hf Hf O Hf O O O O O O Hf O Hf Hf O Hf O Hf O O O O O Hf Hf Hf O O Hf O Hf O O O O Hf Hf O O O Hf O O O Hf O O Hf O O O Hf O O O O O O Hf O Hf O O O Hf O O Hf O O Hf O O O O O Na Na Na Na O O O Mo O Na Na Mo O", "tags": "11101001101000111110100100000011100101010110010010110101001111001000111022211212212212111122111211121212112121212212112221222121211121221212122111111111111111111", "positions_angstrom": [[2.385, 5.826, 10.002], [5.255, 2.068, 12.024], [4.573, 0.413, 9.966], [3.048, 6.274, 8.602], [6.166, 6.024, 9.993], [3.704, 4.766, 6.137], [3.866, 1.414, 7.647], [4.95, 0.582, 11.52], [3.681, -0.079, 12.257], [5.513, 8.206, 5.522], [6.319, 4.567, 12.393], [8.765, 9.824, 6.455], [5.03, 0.634, 8.464], [2.208, 0.648, 5.698], [2.351, 9.539, 11.878], [5.775, 3.023, 14.452], [5.68, 7.303, 9.118], [6.36, 10.268, 11.804], [8.358, 1.584, 10.024], [8.962, 6.721, 6.646], [2.635, 5.358, 12.54], [8.94, 5.704, 7.925], [10.147, 10.12, 5.61], [3.459, 6.781, 12.884], [7.987, 1.631, 8.441], [7.657, 6.452, 5.675], [0.04, 3.918, 9.083], [5.44, 9.821, 7.572], [5.764, 9.775, 5.965], [8.961, 4.293, 8.722], [1.963, 9.733, 10.329], [7.017, 8.947, 11.23], [0.79, 1.366, 9.392], [3.611, 1.467, 6.047], [2.461, 5.691, 5.534], [5.49, 5.38, 11.299], [8.666, 0.412, 7.644], [6.25, 2.997, 12.961], [1.766, 6.825, 7.78], [0.716, 10.194, 9.304], [6.324, 6.992, 7.719], [8.238, 4.167, 10.205], [2.793, 4.669, 11.057], [6.371, 1.542, 8.514], [6.106, 6.777, 6.114], [8.044, 8.036, 11.901], [8.414, 3.063, 7.792], [5.112, 5.533, 5.711], [9.726, 6.098, 17.12], [1.471, 6.856, 6.171], [6.308, 8.604, 9.85], [1.01, 3.722, 15.727], [4.819, 0.511, 5.37], [8.451, 4.824, 14.983], [8.879, 8.308, 7.051], [4.348, 4.364, 10.781], [3.632, 4.993, 7.757], [3.628, 3.132, 5.724], [2.618, 7.963, 12.179], [10.143, 2.778, 11.43], [8.381, 5.744, 16.231], [4.852, 6.68, 12.029], [1.202, 9.896, 6.117], [1.726, 8.403, 5.637], [8.558, 2.784, 11.092], [1.096, 9.805, 7.721], [4.09, 7.516, 8.8], [7.354, 10.024, 5.638], [7.786, 2.565, 12.49], [2.018, 3.305, 10.781], [0.639, 2.781, 10.116], [10.402, 6.494, 5.904], [4.558, 8.965, 22.85], [9.815, 8.96, 22.862], [5.705, 0.212, 23.284], [3.466, 8.879, 19.196], [2.214, 3.671, 19.51], [0.779, 1.96, 21.465], [2.166, 0.236, 19.634], [6.031, 5.464, 21.465], [5.701, 3.715, 23.279], [4.672, 7.251, 19.259], [4.554, 5.462, 22.849], [8.561, 1.96, 21.279], [6.216, 0.383, 17.802], [1.896, 0.212, 21.747], [4.661, 0.023, 19.022], [0.828, 7.349, 17.829], [2.259, 1.843, 17.599], [8.886, 5.525, 19.219], [0.782, 8.962, 21.466], [8.556, 5.464, 21.278], [9.96, 3.879, 19.043], [10.188, 1.873, 17.606], [9.527, 9.35, 14.436], [1.891, 7.211, 21.743], [6.094, 3.66, 18.139], [3.523, 1.951, 19.148], [9.99, 7.226, 19.406], [3.265, 0.217, 23.222], [0.835, 0.205, 17.976], [0.458, 7.206, 23.277], [3.463, 5.453, 19.094], [5.701, 7.212, 23.28], [4.69, 3.718, 19.543], [7.407, 0.297, 19.594], [8.519, 0.212, 23.24], [6.195, 7.081, 17.813], [4.556, 1.962, 22.852], [4.986, 5.316, 17.578], [3.304, 5.459, 21.26], [3.005, 9.518, 14.746], [1.892, 3.71, 21.744], [3.31, 8.973, 21.262], [0.893, 0.217, 15.815], [6.036, 8.965, 21.47], [8.848, 2.007, 19.14], [7.294, 6.956, 16.01], [3.261, 3.713, 23.218], [9.813, 1.958, 22.861], [0.776, 5.459, 21.461], [7.548, 5.155, 17.612], [8.516, 7.213, 23.235], [7.146, 3.713, 21.761], [0.458, 3.709, 23.279], [5.662, 8.634, 13.92], [3.308, 1.96, 21.261], [1.145, 9.899, 12.914], [3.262, 7.214, 23.212], [9.908, 0.219, 19.47], [8.71, 9.017, 19.139], [10.058, 9.04, 17.621], [9.81, 5.458, 22.86], [7.412, 7.115, 19.526], [8.515, 3.711, 23.235], [8.565, 8.97, 21.279], [1.007, 3.496, 17.579], [0.462, 0.209, 23.282], [1.974, 5.554, 17.656], [7.15, 0.213, 21.764], [2.138, 7.206, 19.599], [6.035, 1.962, 21.471], [7.146, 7.213, 21.762], [3.746, 6.873, 14.442], [5.353, -0.082, 15.966], [4.925, 2.103, 17.603], [0.989, 7.792, 15.516], [7.104, 9.017, 17.806], [7.821, 8.044, 14.126], [1.973, 5.615, 15.215], [4.013, 1.87, 15.461], [5.887, 5.363, 14.7], [7.442, 2.025, 17.662], [9.9, 9.514, 9.792], [4.661, 8.007, 16.802], [4.568, 8.922, 15.22], [2.128, 8.98, 17.722], [9.743, 3.095, 14.52], [9.936, 7.609, 10.725], [0.713, 9.373, 14.707], [7.448, 3.713, 19.677]]}, "run_times": ["melt and quench of 2 cells with the learned potential PET-MAD, 64 runs (161 atoms): 1,928 to 7,036 s each on 4 vCPUs (AMD EPYC, Intel Xeon).", "r²SCAN relaxation, 127 runs (161 atoms): 103 to 718 s each on 16 vCPUs (AMD EPYC, Intel Xeon).", "HSE06 single point, 4 runs (161 atoms): 745 to 790 s each on 16 vCPUs (AMD EPYC, Intel Xeon)."]}